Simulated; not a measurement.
{"formula": "Dy5Au2Sb", "space_group": "I4/mcm", "property": "orbital make-up of the electronic states", "method": {"name": "r²SCAN, with Löwdin's projections of the states", "program": "our DFT code", "known_error": "In our tests on 61 crystals, our DFT code and VASP agreed within 0.05 eV on a centre and 1 point on a share nine times in ten, but another choice of orbitals often changes a share by 10 to 60% of itself, and typically moves a centre by 0.1 eV, or by 0.3 for an early metal's d and 0.7 for a metal's p."}, "notes": ["Our DFT code projects the states on free atoms' orbitals, made orthogonal by Löwdin's method, and our own script averages over energy, so counts and shares are approximate.", "A shell's centre is the mean energy of the middle 80% of its filled states, over all its element's atoms, and its marks are the means around their 10% and 90% points. Its count includes its share of the bonds, so a formally empty shell has one too.", "Energies are from the Fermi level, and states are counted down to −12 eV, or −17 for Dy 5d, Sb 5s and Sb 5p. A shell may have gaps between its marks, so its centre is a mean and needn't be a level. Weight in a distant band can pull a mark far out, and the centre too.", "Densities of states are of both spins, and are converged to about 5%, except beside narrow peaks and in dips. Those at the Fermi level are averaged over about 0.1 eV, so beside a steep edge they take in its tail.", "The rest of the states lies in shells that aren't named, such as most elements' outer s, or in no orbital, as between the atoms. Most metals' empty p shells aren't projected on, so their neighbours' counts and shares take in part of that weight.", "The d shell of Dy is wide enough to take in part of the neighbours' states, so its weight in the filled states and at the Fermi level can be too high.", "These states are calculated without spin–orbit coupling, which would split Au 5d and Sb 5p.", "The remaining notes are on the crystal's structure and ground state.", "Dy is calculated as trivalent, with its 4f electrons held in the core, so their moment and levels are left out. Its PAW file is pslibrary's, regenerated with an added f projector that was set by agreement with VASP.", "The ground state's values with spin–orbit coupling are our DFT code's without it, plus the changes that VASP finds in r²SCAN, since our DFT code can't add it with our PAW files that hold 4f electrons in the core."], "values": {"filled_shells": {"Dy 5d": {"electrons_per_atom": 2.1, "centre_eV": -1.94, "lower_mark_eV": -5.5, "upper_mark_eV": -0.2}, "Au 5d": {"electrons_per_atom": 9.5, "centre_eV": -5.24, "lower_mark_eV": -5.7, "upper_mark_eV": -4.7}, "Sb 5s": {"electrons_per_atom": 1.5, "centre_eV": -9.81, "lower_mark_eV": -10.0, "upper_mark_eV": -8.1}, "Sb 5p": {"electrons_per_atom": 3.8, "centre_eV": -3.04, "lower_mark_eV": -4.3, "upper_mark_eV": -1.4}}, "states_at_the_fermi_level_per_eV_per_atom": 0.76, "mean_states_per_eV_per_atom_in_ranges_from_the_fermi_level": {"−1.5 to 0 eV": 0.72, "−0.3 to 0 eV": 0.83, "0 to 0.3 eV": 0.56, "0 to 1.5 eV": 0.95}, "shares_at_the_fermi_level_percent": {"Dy 5d": 72, "Sb 5p": 3, "Au 5d": 2, "the rest": 22}, "states_at_the_fermi_level_per_eV_per_atom_of_its_element": {"Dy 5d": 0.88, "Au 5d": 0.076, "Sb 5s": 0.017, "Sb 5p": 0.16}}, "structure": {"cell": {"a": 8.041, "c": 12.94}, "sites": [["Dy", "4c", 0, 0, 0], ["Dy", "16l", 0.1556, 0.6556, 0.142], ["Au", "8h", 0.363, 0.863, 0], ["Sb", "4a", 0, 0, 0.25]], "relaxed_in": "r²SCAN", "starting_structure": "a calculated one from the Materials Project"}, "ground_state": {"method": "r²SCAN", "program": "our DFT code", "energy_above_hull_meV_per_atom": 10, "magnetic_order_without_4f_moments": "none"}, "notes_on_the_results": {"notes": ["Within 1.5 eV of the Fermi level the density of states, per eV and atom and averaged over about 0.1 eV, is highest (1.43) at +0.75 eV. Within 1.5 eV of the Fermi level it is lowest (0.41) at −0.90 eV."]}, "run_times": {"this_property": ["Our DFT code, r²SCAN single point with density of states (16 atoms, 6×6×6 k-mesh, 10×10×10 k-mesh for the density of states): 51 s on 16 vCPUs (AMD EPYC)."]}}